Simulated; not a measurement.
{"title": "HF breaking the Ge–Ge back bond of (*Ge)₃GeF, on Ge(111), with one F on each top Ge atom", "sort": "cleavage of a back bond", "process": "chemical etching, by neutral molecules or atoms in a vacuum, with no ions, light or solvent", "equation": "(*Ge)₃GeF + HF(g) → (*Ge)₂GeF₂ + *GeH", "notation": "A star marks an atom that is bound to the rest of the solid, a dot a dangling bond, and (g) one molecule or atom in the gas.", "surface": "Ge(111), with one F on each top Ge atom. It was made from the H-ended face, with F in place of each H.", "molecules": ["HF, hydrogen fluoride"], "series": [{"series": "A molecule breaks one of a surface atom's bonds (the proton's relay: none; the surface: Ge(111), with one F on each top Ge atom; the site: 1; the bond: to *Ge (a back bond); the atom's end groups: F; the atom's bonds to the solid: 3)", "what_changes": "the etchant", "here": "HF"}, {"series": "A molecule breaks one of a surface atom's bonds (the etchant: HF; the proton's relay: none; the atom's end groups: F; the atom's bonds to the solid: 3; the kind of bond: one to the solid)", "what_changes": "the surface and its site, and where an atom has unlike bonds the one that breaks", "here": "Ge(111), with one F on each top Ge atom; site 1; (*Ge)₃GeF; bond to *Ge (a back bond)"}, {"series": "A molecule breaks one of a surface atom's bonds (the etchant: HF; the proton's relay: none; the surface: Ge(111), with one F on each top Ge atom; the site: 1; the atom's end groups at first: F; the kind of bond: one to the solid; the earlier steps' gas: F₂)", "what_changes": "the number of earlier steps on that atom", "here": "0, (*Ge)₃GeF, bond to *Ge (a back bond)"}, {"series": "A molecule breaks one of a surface atom's bonds (the etchant: HX; the proton's relay: none; the surface: Ge(111), with one X on each top Ge atom; the site: 1; the bond: to *Ge (a back bond); the atom's end groups: X; the atom's bonds to the solid: 3)", "what_changes": "the halogen X", "here": "F"}], "method": {"slab": "The slab was cut from the bulk crystal, with 3 bilayers and an H-capped back. The lowest bilayer and its H are held. For this record DFT relaxed all but the 27 held atoms of the slab's 72 (Ge₅₄H₉F₉), in a periodic cell of 12.00 by 12.00 Å at 120° (1.25 nm²) that is 25 Å high. The cell's sides and the held atoms' places were set beforehand, with our DFT code, another plane-wave PAW code.", "dft": "Plane-wave PAW DFT in VASP 6.6.1, with a cutoff of 500 eV, a 2×2 mesh of k-points shifted from Γ by 0.5 and 0.5 of a step, Gaussian smearing of 0.01 eV and a dipole correction. Each gas is one molecule in a box, at the same cutoff. The PAW datasets are VASP's F_GW_new, Ge_GW, Ge_d and H_GW, whose projectors are applied in real space on slabs. Of an element's two, the one with the d shell as valence is for its atoms in the bonds that the search named, those that leave, those bound to N, O or F before the step, and a gas's. Structures were converged on r²SCAN+rVV10's own forces, to 0.045 eV/Å unless a doubt says otherwise, by our optimiser, in which a learned potential only chooses the next point. Each energy is then a single point from a fresh start, with its total moment held at a whole number. Where a closed shell on a slab had orbitals that polarise easily, or a narrow gap, a start with opposed moments was tried too, and a triplet if that won, if the gap was narrow or, in r²SCAN+rVV10, if one atom had filled and empty levels close together. A molecule with a small gap was tried at other total moments. Other methods began from r²SCAN+rVV10's moments, and on a slab kept an open shell's total. The lowest state is given, and that search can miss a lower one. The values in HSE06-D3(BJ), rev-vdW-DF2 and RPBE are such single points on r²SCAN+rVV10's structures, and not those methods' own minima or saddles. RPBE has no dispersion term, so can put a state that dispersion binds, as it does a large adsorbed molecule, far too high. Short launches in RPBE start each run, seed its spins, and print the charges of r²SCAN+rVV10's orbitals, which they then hold still. Their energies and forces, of which VASP can warn, aren't used. HSE06's exact exchange is on VASP's coarser grid (PRECFOCK = Fast), which by an estimate puts about 1% of such cases off by 0.02 to 0.05 eV, or over 10% of a small value.", "search": "Paths were searched with the potential PET-MAD (PET-MAD-S 1.6, learned from r²SCAN without spin), with D3(BJ) added. From 3 choices of reacting atoms it relaxed 97 poses with the bonds half made, tried to climb from 3 of them to saddles, and drove the bonds from 10 other starts, and found 11 paths, repeats included. 2 of the lowest paths were then tried in DFT. The record gives one that runs downhill from the gas if there is one, and otherwise the lowest, preferring those without side reactions. Each saddle has a negative curvature in DFT, and was followed down on both sides. A lower path, or another reaction altogether, may exist. Any barrier between the gas and the path's start wasn't searched for in DFT. Beside those counts, a second search from 23 new starts, with another learned potential, offered DFT one further path. The path that is given came from it. The lowest product was also sought by a second search, from new starts.", "clusters": "A value “on a cluster” is the slab's in HSE06-D3(BJ), plus the named method's less HSE06-D3(BJ)'s on H16F2Ge7, which is cut from each structure around the reacting atoms, with H on its 15 cut bonds. A gas is its own cluster. Those runs are PySCF's, all-electron and scalar-relativistic (X2C), with density fitting and no counterpoise correction. The functionals are in x2c-TZVPPall with added diffuse functions, and the VV10 and rVV10 terms are evaluated on densities that were converged without them. Whatever the cluster leaves out, such as most of a molecule's binding by dispersion, stays the hybrid's. As a test of the cut, the change from r²SCAN+rVV10 to HSE06-D3(BJ) in the barrier differs by 0.03 eV between cluster and slab, or 1% of that value. In six steps of deposition, ωB97M-V's values on a cluster lay a mean 0.07 eV (6%) from its values on the whole slab in our DFT code, mostly binding more, and 0.19 eV (25%) for one adsorption.", "zero_point_terms": "They are harmonic, from the vibrations of 10 atoms at and around the reacting bonds, with all the others held. DFT's are from central differences of 0.03 Å, which soften the turning of an X–H, so that a free H₂'s or HF's reads up to about 200i cm⁻¹. "}, "known_errors": ["Where 17 saddles from the same search were set against experiments, mostly for small molecules on silicon and metals, r²SCAN+rVV10's energy from the gas was off by 0.38 eV on average (70% of their mean size), and too low in 16. Against seven measured activation energies of eliminations from silanes, halodisilanes and germanes in the gas, r²SCAN+rVV10 with zero-point terms was off by 0.18 eV on average (8%), and missed our mark on the changes between like reactions (0.28 eV off, or about 100% of their mean size). On those molecules ωB97M-V (7%) and CCSD(T) (5%) met our marks. The highest step of one atom's removal didn't predict the measured activation energies of eight whole etches of Si and SiO₂, and missed our mark. Three of those, all by halogens or their atoms, had a stage for which no path to a stable product was found, and the other five were off by 0.8 eV on average (about 80%). These checks, and any counts of repeated searches, are from calculations in our DFT code, another code. The quickest 26 of 28 steps that were searched afresh in both codes had the same sort of outcome, though in one a search found only a part of the path. Their r²SCAN+rVV10 barriers and other energies differed by a mean 0.018 eV (under 2%), and by at most 0.05 eV but for two reaction energies (0.13 and 0.28 eV), whose searches probably found different products. The other 2 weren't compared.", "In a random 44 steps with a whole barrier, a harder search from another seed moved that by a mean 0.04 eV (3%), and lowered no highest saddle by over 0.05 eV, but in two it found only a barrier 0.3 or 0.5 eV (5 or 48%) higher. Of eight with a partial or stray path, it lowered one by 1.05 eV (75% of those barriers' mean). Of 11 with no barrier, it gave a saddle in one. ", "Energies are electronic ones, extrapolated to no smearing, with no zero-point, thermal or entropy terms and no spin–orbit coupling. They hold for this slab and coverage, and the slab's size wasn't varied for this case."], "doubts": ["Some of these results are doubtful; see the notes after them."], "reacting_bonds": {"mechanism_searched": "The reacting Ge atom gains F, and the Ge atom from which it parts gains H.", "site_and_mechanism": "directly", "bonds_to_form": ["Ge46–F73", "Ge37–H74"], "bonds_to_break": ["F73–H74", "Ge46–Ge37"]}, "outcome": "One saddle was found on the path.", "values": [{"quantity": "barrier", "definition": "The energy of the saddle less that of the adsorbed complex. The path itself starts 0.08 eV above the latter, and no barrier between those two was calculated.", "eV": {"r²SCAN+rVV10": 1.86, "HSE06-D3(BJ)": 2.05, "rev-vdW-DF2": 1.81, "RPBE": 1.91, "ωB97M-V on a cluster": 2.11}, "agreement": "The slab's 3 methods with dispersion span 0.24 eV, or 13% of r²SCAN+rVV10's value.", "zero_point_term_to_add_eV": {"r²SCAN+rVV10": -0.14}}, {"quantity": "saddle's energy from the gas", "definition": "The energy of the saddle less that of the reactants apart. It's negative where the saddle lies below the gas's level.", "eV": {"r²SCAN+rVV10": 1.46, "HSE06-D3(BJ)": 1.79, "rev-vdW-DF2": 1.53, "RPBE": 2.04, "ωB97M-V on a cluster": 1.81}, "agreement": "The slab's 3 methods with dispersion agree on the sign, and span 0.33 eV, or 23% of r²SCAN+rVV10's value. RPBE, without dispersion, has the same sign as r²SCAN+rVV10.", "zero_point_term_to_add_eV": {"r²SCAN+rVV10": -0.07}}, {"quantity": "reverse barrier", "definition": "The energy of the saddle less that of the path's end.", "eV": {"r²SCAN+rVV10": 1.0, "HSE06-D3(BJ)": 1.08, "rev-vdW-DF2": 0.94, "RPBE": 1.03, "ωB97M-V on a cluster": 1.22}, "agreement": "The slab's 3 methods with dispersion span 0.14 eV, or 14% of r²SCAN+rVV10's value.", "zero_point_term_to_add_eV": {"r²SCAN+rVV10": -0.07}}, {"quantity": "largest rise", "definition": "Each method's own largest rise from one state to a later one, between the reactants and the products, among the states that it calculated. In r²SCAN+rVV10 it's from the adsorbed complex to the saddle.", "eV": {"r²SCAN+rVV10": 1.86, "HSE06-D3(BJ)": 2.05, "rev-vdW-DF2": 1.81, "RPBE": 2.04, "ωB97M-V on a cluster": 2.11}, "agreement": "The slab's 3 methods with dispersion span 0.24 eV, or 13% of r²SCAN+rVV10's value.", "zero_point_term_to_add_eV": {"r²SCAN+rVV10": -0.14}}, {"quantity": "adsorption energy", "definition": "The energy of the adsorbed complex less that of the reactants apart. It's negative where the gas binds, before it reacts. Only places near the reacting sites were searched.", "eV": {"r²SCAN+rVV10": -0.41, "HSE06-D3(BJ)": -0.25, "rev-vdW-DF2": -0.28, "RPBE": 0.13, "ωB97M-V on a cluster": -0.3}, "agreement": "The slab's 3 methods with dispersion agree on the sign, and span 0.16 eV, or 39% of r²SCAN+rVV10's value. RPBE, without dispersion, has the opposite sign to r²SCAN+rVV10.", "zero_point_term_to_add_eV": {"r²SCAN+rVV10": 0.08}}, {"quantity": "reaction energy", "definition": "The energy of the path's end less that of the reactants apart. It's negative where the step releases energy. The product is the minimum in which this path ends, and may not be the lowest.", "eV": {"r²SCAN+rVV10": 0.46, "HSE06-D3(BJ)": 0.72, "rev-vdW-DF2": 0.59, "RPBE": 1.01, "ωB97M-V on a cluster": 0.59}, "agreement": "The slab's 3 methods with dispersion agree on the sign, and span 0.26 eV, or 57% of r²SCAN+rVV10's value. RPBE, without dispersion, has the same sign as r²SCAN+rVV10.", "zero_point_term_to_add_eV": {"r²SCAN+rVV10": 0.01}}], "rate_constants": {"about": "log₁₀ of rates in s⁻¹ over one saddle at one site, by harmonic transition-state theory. Each takes its method's energies, and r²SCAN+rVV10's quantum vibrations of the atoms that the zero-point terms cover, with those under 50 cm⁻¹ raised to that. The spread is that of the methods with dispersion. It isn't the whole error, since tunnelling, other paths, anharmonic motion and the other atoms' entropy are left out. None is given where a barrier is too low for the theory, or from a molecule that the method binds by under 3kT. They haven't been checked against measurements, and aren't rates of growth or etching.", "tables": [{"of": "From the gas over the saddle. It's for a free site and an ideal gas at 1 Torr, and holds while adsorbed molecules mostly desorb again. None is given where they would mostly fill the site.", "rates": [{"celsius": 25, "log10_per_second": {"r²SCAN+rVV10": -20.7, "HSE06-D3(BJ)": -26.3, "rev-vdW-DF2": -21.9, "RPBE": -30.6, "ωB97M-V on a cluster": -26.6}, "spread_in_decades": 5.9}, {"celsius": 250, "log10_per_second": {"r²SCAN+rVV10": -10.7, "HSE06-D3(BJ)": -13.9, "rev-vdW-DF2": -11.4, "RPBE": -16.3, "ωB97M-V on a cluster": -14.1}, "spread_in_decades": 3.4}, {"celsius": 600, "log10_per_second": {"r²SCAN+rVV10": -5.3, "HSE06-D3(BJ)": -7.2, "rev-vdW-DF2": -5.7, "RPBE": -8.6, "ωB97M-V on a cluster": -7.3}, "spread_in_decades": 2.0}]}, {"of": "From the adsorbed complex over the saddle. The molecule can desorb instead, so this doesn't rank gases by how readily they react.", "rates": [{"celsius": 25, "log10_per_second": {"r²SCAN+rVV10": -16.7, "HSE06-D3(BJ)": -19.7, "rev-vdW-DF2": -15.7, "RPBE": null, "ωB97M-V on a cluster": -20.8}, "spread_in_decades": 5.1}, {"celsius": 250, "log10_per_second": {"r²SCAN+rVV10": -4.1, "HSE06-D3(BJ)": -5.9, "rev-vdW-DF2": -3.6, "RPBE": null, "ωB97M-V on a cluster": -6.5}, "spread_in_decades": 2.9}, {"celsius": 600, "log10_per_second": {"r²SCAN+rVV10": 2.6, "HSE06-D3(BJ)": null, "rev-vdW-DF2": null, "RPBE": null, "ωB97M-V on a cluster": null}}]}, {"of": "Backwards from the path's end over the saddle.", "rates": [{"celsius": 25, "log10_per_second": {"r²SCAN+rVV10": -3.2, "HSE06-D3(BJ)": -4.5, "rev-vdW-DF2": -2.2, "RPBE": -3.8, "ωB97M-V on a cluster": -7.0}, "spread_in_decades": 4.8}, {"celsius": 250, "log10_per_second": {"r²SCAN+rVV10": 3.6, "HSE06-D3(BJ)": 2.9, "rev-vdW-DF2": 4.2, "RPBE": 3.3, "ωB97M-V on a cluster": 1.5}, "spread_in_decades": 2.7}, {"celsius": 600, "log10_per_second": {"r²SCAN+rVV10": 7.3, "HSE06-D3(BJ)": 6.8, "rev-vdW-DF2": 7.6, "RPBE": 7.1, "ωB97M-V on a cluster": 6.0}, "spread_in_decades": 1.6}]}]}, "notes": ["A separate search over sites and conformers found no product of this equation alone that lies more than 0.05 eV below this path's."], "states": {"about": "All of these are r²SCAN+rVV10's, unless a key names another method. An atom's number is its place in the cell, and a bonded neighbour is any atom within about 1.3 times the sum of the covalent radii, which at a saddle can be a mere contact. Energies count from the surface before the step, with any arriving gas far away. An imaginary wavenumber is from DFT's curvature along a direction that the optimiser's model gave, so its size is roughly a lower limit. Stiff vibrations are the harmonic ones above 1300 cm⁻¹, of the atoms around the reacting bonds alone. A slab's gap and edges are those of the whole thin slab at its k-points, surface states and underside included, so they aren't the material's own. Those points omit Γ, so they can overstate even the slab's gap, and serve only to compare states. Where a molecule has no bound empty level, its LUMO is a state of its box. The dipole is the whole cell's, and is positive where its positive end is on top. Bader's charges are left out where their basins were doubtful, and on a slab with covalent bonds between like atoms, where their signs can mislead. Hirshfeld's are on another scale, and are usually several times smaller. ", "in_order": [{"state": "the surface before the step", "is": "a minimum", "lengths_Å": {"Ge46–Ge37": 2.43}, "bonded_neighbours_Å": {"Ge37": "Ge52 2.42, Ge47 2.43, Ge46 2.43, Ge28 2.45", "Ge46": "F64 1.74, Ge39 2.42, Ge40 2.43, Ge37 2.43"}, "hirshfeld_charges_e": {"Ge37": 0.0, "Ge46": 0.21}, "gap_eV": {"r²SCAN+rVV10": 1.37, "HSE06-D3(BJ)": 1.72}, "band_edges_from_the_vacuum_eV": {"r²SCAN+rVV10": {"highest_filled": -7.42, "lowest_empty": -6.05}, "HSE06-D3(BJ)": {"highest_filled": -7.72, "lowest_empty": -6.0}}, "dipole_e_Å": -1.97}, {"state": "the arriving gas", "is": "a molecule of HF", "lengths_Å": {"F73–H74": 0.92}, "stiff_vibrations_per_cm": [4055], "bonded_neighbours_Å": {"F73": "H74 0.92", "H74": "F73 0.92"}, "hirshfeld_charges_e": {"F73": -0.22, "H74": 0.22}, "homo_lumo_gap_eV": {"r²SCAN+rVV10": 9.72, "HSE06-D3(BJ)": 10.73}}, {"state": "the adsorbed complex", "is": "a minimum off the path, the lowest that was found with the gas whole, which may lie at another site", "energy_eV": -0.41, "lengths_Å": {"F73–H74": 0.94, "H74–F66": 1.67, "F73–Ge49": 2.92}, "stiff_vibrations_per_cm": [3583], "bonded_neighbours_Å": {"Ge49": "F67 1.74, Ge43 2.42, Ge42 2.43, Ge40 2.44", "F66": "Ge48 1.79", "F73": "H74 0.94", "H74": "F73 0.94"}, "hirshfeld_charges_e": {"Ge49": 0.21, "F66": -0.18, "F73": -0.16, "H74": 0.17}, "gap_eV": {"r²SCAN+rVV10": 1.37, "HSE06-D3(BJ)": 1.73}, "dipole_e_Å": -1.83}, {"state": "the path's start", "is": "a minimum", "energy_eV": -0.33, "lengths_Å": {"Ge46–F73": 3.25, "Ge37–H74": 3.19, "F73–H74": 0.94, "Ge46–Ge37": 2.44}}, {"state": "the saddle", "is": "a saddle", "energy_eV": 1.46, "lengths_Å": {"Ge46–F73": 1.88, "Ge37–H74": 1.77, "F73–H74": 1.2, "Ge46–Ge37": 3.08}, "angles_deg": {"H74–F73–Ge46": 82, "Ge37–Ge46–F73": 68, "F73–H74–Ge37": 169, "Ge46–Ge37–H74": 41}, "imaginary_wavenumber_per_cm": 768, "bonded_neighbours_Å": {"Ge37": "H74 1.77, Ge47 2.41, Ge52 2.41, Ge28 2.44", "Ge46": "F64 1.76, F73 1.88, Ge40 2.41, Ge39 2.41", "F73": "H74 1.20, Ge46 1.88", "H74": "F73 1.20, Ge37 1.77"}, "hirshfeld_charges_e": {"Ge37": -0.04, "Ge46": 0.31, "F73": -0.09, "H74": 0.05}, "gap_eV": {"r²SCAN+rVV10": 1.37, "HSE06-D3(BJ)": 1.73}, "dipole_e_Å": -1.94}, {"state": "the path's end", "is": "a minimum", "energy_eV": 0.46, "lengths_Å": {"Ge46–F73": 1.74, "Ge37–H74": 1.54, "F73–H74": 2.44, "Ge46–Ge37": 3.38}, "stiff_vibrations_per_cm": [2048], "bonded_neighbours_Å": {"Ge37": "H74 1.54, Ge28 2.41, Ge47 2.41, Ge52 2.41", "Ge46": "F73 1.74, F64 1.75, Ge40 2.44, Ge39 2.44", "F73": "Ge46 1.74", "H74": "Ge37 1.54"}, "hirshfeld_charges_e": {"Ge37": 0.05, "Ge46": 0.35, "F73": -0.19, "H74": -0.08}, "gap_eV": {"r²SCAN+rVV10": 1.38, "HSE06-D3(BJ)": 1.73}, "dipole_e_Å": -2.02}]}, "structures": {"about": "Positions in Å of the reacting groups and the atoms that hold them, with the vacuum along +z. The minima and saddles are r²SCAN+rVV10's. The slab is periodic in its plane, so two bonded atoms may be printed a cell apart.", "the path's start": "Ge28 2.01 8.07 11.71; Ge37 2.01 8.07 14.22; Ge39 4.00 4.62 14.05; Ge40 6.00 8.08 14.04; Ge46 4.05 6.90 14.85; Ge47 2.01 10.44 14.78; Ge52 -0.03 6.91 14.85; F64 4.35 6.71 16.55; F73 2.08 8.18 17.09; H74 2.07 9.10 17.24", "the saddle": "Ge28 2.04 8.06 11.64; Ge37 2.07 8.04 14.08; Ge39 3.97 4.52 14.06; Ge40 6.07 8.17 14.06; Ge46 4.58 6.60 15.12; Ge47 1.94 10.35 14.76; Ge52 0.00 7.01 14.75; F64 5.71 5.95 16.30; F73 3.50 7.22 16.53; H74 2.82 7.60 15.62", "the path's end": "Ge28 1.93 8.12 11.50; Ge37 1.97 8.10 13.91; Ge39 4.06 4.54 14.14; Ge40 6.10 8.07 14.14; Ge46 4.61 6.57 15.36; Ge47 2.09 10.34 14.79; Ge52 0.09 6.88 14.80; F64 5.72 5.93 16.55; F73 3.40 7.27 16.39; H74 3.30 7.33 13.96"}, "notes_on_the_results": {"doubts": ["The relaxation of the surface before the step ran out of steps, with a largest force of 0.06 eV/Å."]}, "run_times": ["search for the step's paths with the learned potential PET-MAD and D3(BJ) (74 atoms): 752 s on 16 vCPUs (Intel Xeon).", "starts for a second search with the learned potential PET-MAD and D3(BJ) (74 atoms): 242 s on 8 vCPUs (AMD EPYC).", "searches for saddles and their ends with a learned potential, and not DFT (74 atoms): 45 s on one shared H100.", "single points on a second search's paths with the learned potential PET-MAD and D3(BJ) (74 atoms): 36 s on 4 vCPUs (AMD EPYC).", "search for the lowest product with the learned potential PET-MAD and D3(BJ) (74 atoms): 200 s on 16 vCPUs (AMD EPYC).", "first guesses at the step's saddles with the learned potential PET-MAD and D3(BJ) (74 atoms): 169 s on 16 vCPUs (AMD EPYC).", "relaxations with a learned potential, and not DFT (74 atoms): 24 s on one shared H100.", "checks of the proposed structures with the learned potential PET-MAD and D3(BJ) (74 atoms): 19 s on 8 vCPUs (AMD EPYC).", "single points of a molecule or a capped cluster in HSE06-D3(BJ), ωB97M-V, r²SCAN+rVV10, in a triple-zeta basis, in PySCF, 4 runs (23 to 25 atoms): 220 to 258 s each on 16 vCPUs (AMD EPYC).", "single points of a molecule or a capped cluster in HSE06-D3(BJ), ωB97M-V, r²SCAN+rVV10, in a triple-zeta basis, in PySCF (2 atoms): 10 s on 8 vCPUs (AMD EPYC)."]}